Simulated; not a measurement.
{"formula": "ZrRhGe", "space_group": "P-62m", "property": "orbital make-up of the electronic states", "method": {"name": "r²SCAN, with Löwdin's projections of the states", "program": "our DFT code", "known_error": "In our tests on 61 crystals, our DFT code and VASP agreed within 0.05 eV on a centre and 1 point on a share nine times in ten, but another choice of orbitals often changes a share by 10 to 60% of itself, and typically moves a centre by 0.1 eV, or by 0.3 for an early metal's d and 0.7 for a metal's p."}, "notes": ["Our DFT code projects the states on free atoms' orbitals, made orthogonal by Löwdin's method, and our own script averages over energy, so counts and shares are approximate.", "A shell's centre is the mean energy of the middle 80% of its filled states, over all its element's atoms, and its marks are the means around their 10% and 90% points. Its count includes its share of the bonds, so a formally empty shell has one too.", "Energies are from the Fermi level, and states are counted down to −12 eV, or −17 for Zr 4d, Ge 4s and Ge 4p. A shell may have gaps between its marks, so its centre is a mean and needn't be a level. Weight in a distant band can pull a mark far out, and the centre too.", "Densities of states are of both spins, and are converged to about 5%, except beside narrow peaks and in dips. Those at the Fermi level are averaged over about 0.1 eV, so beside a steep edge they take in its tail.", "The rest of the states lies in shells that aren't named, such as most elements' outer s, or in no orbital, as between the atoms. Most metals' empty p shells aren't projected on, so their neighbours' counts and shares take in part of that weight."], "caution": "The crystal's structure or ground state is in some doubt; see the notes after the results.", "structure": {"cell": {"a": 6.999, "c": 3.596}, "sites": [["Zr", "3f", 0.3956, 0, 0], ["Rh", "1a", 0, 0, 0], ["Rh", "2d", "1/3", "2/3", 0.5], ["Ge", "3g", 0.7356, 0, 0.5]], "relaxed_in": "r²SCAN", "starting_structure": "a calculated one from the Open Quantum Materials Database"}, "values": {"filled_shells": {"Zr 4d": {"electrons_per_atom": 2.9, "centre_eV": -2.9, "lower_mark_eV": -6.4, "upper_mark_eV": -0.7}, "Rh 4d": {"electrons_per_atom": 8.3, "centre_eV": -3.31, "lower_mark_eV": -5.0, "upper_mark_eV": -1.6}, "Ge 4s": {"electrons_per_atom": 1.4, "centre_eV": -9.52, "lower_mark_eV": -10.9, "upper_mark_eV": -5.2}, "Ge 4p": {"electrons_per_atom": 3.0, "centre_eV": -3.62, "lower_mark_eV": -5.9, "upper_mark_eV": -0.9}}, "states_at_the_fermi_level_per_eV_per_atom": 0.16, "mean_states_per_eV_per_atom_in_ranges_from_the_fermi_level": {"−1.5 to 0 eV": 0.51, "−0.3 to 0 eV": 0.25, "0 to 0.3 eV": 0.17, "0 to 1.5 eV": 0.63}, "shares_at_the_fermi_level_percent": {"Zr 4d": 43, "Rh 4d": 27, "Ge 4p": 11, "Ge 4s": 2, "the rest": 17}, "states_at_the_fermi_level_per_eV_per_atom_of_its_element": {"Zr 4d": 0.2, "Rh 4d": 0.12, "Ge 4s": 0.009, "Ge 4p": 0.052}}, "ground_state": {"method": "r²SCAN", "program": "our DFT code", "energy_above_hull_meV_per_atom": 89, "magnetic_order": "none"}, "notes_on_the_results": {"notes": ["Within 1.5 eV of the Fermi level the density of states, per eV and atom and averaged over about 0.1 eV, is highest (1.02) at +1.00 eV. Within 1.5 eV of the Fermi level it is lowest (0.16) at the Fermi level.", "The remaining notes are on the crystal's structure and ground state.", "The crystal lies 89 meV per atom above another structure of this formula, one from the Materials Project in space group Pnma."]}, "run_times": {"this_property": ["Our DFT code, r²SCAN single point with density of states (9 atoms, 360 k-points, 2,178-point k-mesh for the density of states): 25 s on 16 vCPUs (Intel Xeon)."]}}